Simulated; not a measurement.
{"series": "Guests making the same hops into vacancies of amorphous W₅₀Si₂₀N₃₀, in which only the guest changes", "guest": "Y", "host": "amorphous W₅₀Si₂₀N₃₀", "what": "One Y atom on a site of W, hopping into a vacancy of that site's element beside it. A real glass needn't diffuse by vacancies, which can close up, above all when it's warm.", "method": "Plane-wave PAW DFT in our DFT code, in neutral cells at the host's own lattice, with a Gaussian smearing of 0.1 eV and no vibrational terms. r²SCAN relaxed the atoms to about 0.025 eV/Å, and ran climbing-image elastic bands to 0.06, at the one k-point (¼, ¼, ¼) and without the program's default test that a top has only one unstable direction. Its energies are single points with a search for lower electronic states, on a shifted 2×2×2 mesh, with a smooth cutoff centred on 510 eV, and are extrapolated to no smearing. PBEsol and RPBE have the same structures, scaled to the host's volume in that functional, with no relaxation or search of their own, so a very low barrier can come out negative. They start from r²SCAN's state, or for a foreign guest from V to Ni afresh, with a moment on it.", "search": "The learned potential PET-MAD-S 1.6 tried 24 random vacancies, each with up to three of its nearest like atoms. 24 stayed open at both ends of a hop with a barrier, and each took its easiest such hop. r²SCAN ran 12 of them for the host's own atom, and these are among those that it confirmed. So they aren't a fair sample of all its sites, and probably favour that atom over a guest. A guest starts from that atom's band. The potential also relaxed three bowed paths for it, and r²SCAN ran the lowest that went another way, if that was about as low. Other neighbours' hops, and the vacancy's way back round the guest, weren't tried.", "definitions": "The substitution energy is that of exchanging a host atom for the guest, with both elements as reservoirs. It and the binding count from any lower state to which the host relaxed once its atom was put back (host_settled_by_eV). A vacancy's formation energy is against its own element too. The binding is positive where the guest makes the vacancy cheaper to form. The barrier is the path's top over its start. The activation over the host's own atom is the guest's barrier, less that atom's on the same hop and less the binding. An element's reference is its crystal, relaxed in each functional: hexagonal close-packed Y (μB an atom: 0.7 in r²SCAN, though the real metal is no magnet); body-centred cubic W. A rate is (kT/h) exp(−barrier/kT), with that prefactor assumed, for a guest that is already at the start. It ignores the hop back, and so is no rate of diffusion. Neighbours lie within 0.45 Å of the sum of the two covalent radii. Charges and volumes are Bader's, and are null where the program warned of unstable basins at or beside the guest, and for Be, whose charges proved erratic. Moments are Hirshfeld's, and in a host that is otherwise no magnet a small one on the cell alone may be an artefact. atoms_near lists those within 3.6 Å of the guest, by their x, y and z from it in Å. band is at the one k-point, and gives each image's distance of the guest from its start in Å, and its energy in eV. Of the other bands, an unfinished one was usually stopped as too high, so its top is no saddle, and one to no well ends under 0.05 eV below its top. band's_warnings are the program's own codes. estimated_change_at_a_relaxed_volume_eV comes from the pressures and the bulk modulus, and isn't included in any value.", "lab_check": "This sort of host hasn't been checked. In metallic glasses, changes between guests in the main method's mean activation over the host's own atom missed those in measured activation energies of diffusion by 105% of their size.", "known_errors": "Sites differ, and one guest's barriers in one host scatter by a median 60% of their mean. A missed path leaves a barrier too high. Twice as many bowed paths from another seed moved 48 barriers by a mean of 0.000 eV (0.0% of their mean size). Going from the one k-point to the mesh moved 1309 barriers of voids and vacancies by a mean of 0.05 eV (5% of their mean size), and a 3×3×3 mesh then moved 16 voids' barriers by a mean of 0.02 eV (1% of their mean size). VASP's r²SCAN, on the same structures, differed from 23 barriers by a mean of 0.005 eV (0.5% of their mean size). The test of a top's order left 13 voids' barriers unchanged, 12 of them in metallic glasses. Three more, in trial cells of nitrides, gave no comparison, as the repeat found a lower start. No larger cell was tried.", "note": "These cells have only 0.4 to 0.9 N beside each Si, against 2.2 to 3.2 in our W–Si–N glasses with more N. So fast a quench may leave too few Si–N bonds, and the effect on these values is untested.", "the_host": {"cells": "3 periodic cells with no surface, chosen from four or five for a low energy and no strong Bragg peak, though so small a cell can be partly ordered or demixed. Learned potentials quenched them from the melt (NEP89, under 1 GPa, at about 8 and 30 K/ps; PET-MAD-S 1.6 at about 200 K/ps), with springs to keep hot anions from pairing. The learned PET-MAD-S 1.6 annealed each briefly and kept whichever of 340 or more local disturbances, swaps of unlike atoms among them, lowered it, and r²SCAN relaxed it to about zero stress. Such a glass can still settle further, and a deposited film can be more porous, less pure or crystalline.", "atoms_in_a_cell": {"N": 33, "Si": 22, "W": 55}, "in_r²SCAN_without_spin": {"density_g_cm3": 13.04, "one_cell's_rough_bulk_modulus_GPa": 250, "states_at_the_Fermi_level_per_eV_and_atom": 0.35, "mean_Bader_charges_e": {"N": -1.6, "Si": 0.22, "W": 0.87}}}, "over_the_hops": {"on_W_sites": {"substitution_energy_eV": {"count": 4, "mean": {"r²SCAN": -0.52, "PBEsol": -0.48, "RPBE": -0.46}, "r²SCAN's_range": [-1.84, 1.16], "r²SCAN's_standard_error": 0.62, "methods'_agreement_beyond_0.05_eV": {"on_each_member's_sign": {"agree": 4, "disagree": 0}, "on_each_pair's_order": {"agree": 6, "disagree": 0}}}, "binding_to_the_vacancy_eV": {"count": 3, "mean": {"r²SCAN": 1.55, "PBEsol": 1.39, "RPBE": 1.37}, "r²SCAN's_range": [0.48, 3.32], "r²SCAN's_standard_error": 0.89, "methods'_agreement_beyond_0.05_eV": {"on_each_member's_sign": {"agree": 3, "disagree": 0}, "on_each_pair's_order": {"agree": 3, "disagree": 0}}}, "barrier_eV": {"count": 2, "mean": {"r²SCAN": 1.07, "PBEsol": 1.03, "RPBE": 0.93}, "r²SCAN's_range": [0.49, 1.65], "r²SCAN's_standard_error": 0.58, "methods'_agreement_beyond_0.05_eV": {"on_each_member's_sign": {"agree": 2, "disagree": 0}, "on_each_pair's_order": {"agree": 1, "disagree": 0}}}, "activation_over_the_host's_own_atom_eV": {"count": 2, "mean": {"r²SCAN": -0.63, "PBEsol": -0.75, "RPBE": -0.56}, "r²SCAN's_range": [-0.85, -0.42], "r²SCAN's_standard_error": 0.22, "methods'_agreement_beyond_0.05_eV": {"on_each_member's_sign": {"agree": 2, "disagree": 0}, "on_each_pair's_order": {"agree": 1, "disagree": 0}}}}}, "hops": [{"hop": 1, "cell": 1, "between_sites_of": "W", "no_barrier": "From both sites the guest relaxed to within 1 Å of one place, so it makes no hop between them.", "doubts": ["Some of these results are doubtful; see the notes after them."], "substitution_energy_eV": {"r²SCAN": -0.78, "PBEsol": -0.82, "RPBE": -0.69}, "binding_to_the_vacancy_eV": {"r²SCAN": 3.32, "PBEsol": 3.02, "RPBE": 3.02}, "barrier_of_the_host's_own_atom_eV": {"r²SCAN": 0.62, "PBEsol": 0.72, "RPBE": 0.6}, "vacancy's_formation_energy_with_no_guest_eV": {"r²SCAN": 0.87, "PBEsol": 1.11, "RPBE": 0.58}, "host_settled_by_eV": {"r²SCAN": 1.08}, "in_r²SCAN": {"with_no_vacancy": {"distance_from_the_site_Å": 0.2, "neighbours": {"N": {"count": 4, "shortest_Å": 2.3, "mean_Å": 2.37}, "Si": {"count": 3, "shortest_Å": 2.75, "mean_Å": 2.97}, "W": {"count": 8, "shortest_Å": 2.78, "mean_Å": 3.28}}, "charge_e": 1.69, "volume_Å³": 12.9, "moment_μB": 0.0}, "at_the_start": {"neighbours": {"N": {"count": 5, "shortest_Å": 2.27, "mean_Å": 2.5}, "Si": {"count": 2, "shortest_Å": 3.16, "mean_Å": 3.2}, "W": {"count": 10, "shortest_Å": 2.98, "mean_Å": 3.42}}, "charge_e": 1.87, "volume_Å³": 13.9, "moment_μB": 0.0, "atoms_near": "N 1.33 -1.67 0.78; N -1.80 -0.44 -1.53; N -0.76 1.41 1.86; N 2.48 0.09 -0.93; N -0.01 1.64 -2.14; W -1.98 1.70 -1.45; W 2.17 2.10 -0.83; Si 2.73 -1.58 -0.22; W 1.30 1.88 2.22; W -3.06 -0.90 -0.02; Si 1.00 -1.61 -2.63; W 1.59 -1.08 2.71; W -1.29 -2.54 -1.83; N 0.69 3.30 -0.40; W -0.82 3.22 0.89; N -0.36 -3.50 -0.20"}}, "notes_on_the_results": {"doubts": ["The host settled by 1.1 eV around this guest, so its cell is no longer quite the one that other guests met."]}}, {"hop": 2, "cell": 2, "between_sites_of": "W", "no_barrier": "The guest hardly rests at its start, as its path rises by under 0.05 eV, on the band or in the single points.", "no_binding": "The pair falls from its start with hardly any barrier, so that is no resting place.", "substitution_energy_eV": {"r²SCAN": 1.16, "PBEsol": 1.01, "RPBE": 1.06}, "barrier_of_the_host's_own_atom_eV": {"r²SCAN": 2.16, "PBEsol": 1.92, "RPBE": 2.09}, "vacancy's_formation_energy_with_no_guest_eV": {"r²SCAN": 1.07, "PBEsol": 1.34, "RPBE": 0.92}, "in_r²SCAN": {"with_no_vacancy": {"distance_from_the_site_Å": 0.1, "neighbours": {"N": {"count": 1, "shortest_Å": 2.12, "mean_Å": 2.12}, "Si": {"count": 4, "shortest_Å": 2.67, "mean_Å": 2.79}, "W": {"count": 9, "shortest_Å": 2.86, "mean_Å": 3.14}}, "charge_e": 1.47, "volume_Å³": 12.6, "moment_μB": 0.0}, "at_the_start": {"neighbours": {"N": {"count": 1, "shortest_Å": 2.17, "mean_Å": 2.17}, "Si": {"count": 5, "shortest_Å": 2.73, "mean_Å": 2.89}, "W": {"count": 10, "shortest_Å": 3.0, "mean_Å": 3.38}}, "charge_e": 1.64, "volume_Å³": 13.8, "moment_μB": 0.0}}}, {"hop": 3, "cell": 2, "between_sites_of": "W", "doubts": ["Some of these results are doubtful; see the notes after them."], "barrier_eV": {"r²SCAN": 0.49, "PBEsol": 0.49, "RPBE": 0.42}, "end_over_start_eV": {"r²SCAN": 0.49, "PBEsol": 0.49, "RPBE": 0.42}, "substitution_energy_eV": {"r²SCAN": -1.84, "PBEsol": -1.6, "RPBE": -1.7}, "binding_to_the_vacancy_eV": {"r²SCAN": 0.85, "PBEsol": 0.77, "RPBE": 0.74}, "activation_over_the_host's_own_atom_eV": {"r²SCAN": -0.85, "PBEsol": -0.88, "RPBE": -0.77}, "barrier_of_the_host's_own_atom_eV": {"r²SCAN": 0.49, "PBEsol": 0.6, "RPBE": 0.44}, "log10_of_the_hop's_rate_per_s": {"100 °C": {"r²SCAN": 6.3, "PBEsol": 6.3, "RPBE": 7.3, "spread": 1.0}, "400 °C": {"r²SCAN": 9.5, "PBEsol": 9.5, "RPBE": 10.0, "spread": 0.5}}, "in_r²SCAN": {"with_no_vacancy": {"distance_from_the_site_Å": 0.4, "neighbours": {"N": {"count": 4, "shortest_Å": 2.17, "mean_Å": 2.22}, "W": {"count": 11, "shortest_Å": 2.93, "mean_Å": 3.32}}, "charge_e": 1.85, "volume_Å³": 12.6, "moment_μB": 0.0}, "at_the_start": {"neighbours": {"N": {"count": 4, "shortest_Å": 2.16, "mean_Å": 2.34}, "Si": {"count": 1, "shortest_Å": 3.21, "mean_Å": 3.21}, "W": {"count": 8, "shortest_Å": 3.06, "mean_Å": 3.31}}, "charge_e": 1.88, "volume_Å³": 14.0, "moment_μB": 0.0}, "at_the_top": {"neighbours": {"N": {"count": 3, "shortest_Å": 2.15, "mean_Å": 2.52}, "Si": {"count": 2, "shortest_Å": 2.75, "mean_Å": 2.93}, "W": {"count": 8, "shortest_Å": 3.02, "mean_Å": 3.3}}, "volume_Å³": 14.7, "moment_μB": 0.0}, "moving_most_across_the_top": "the guest", "at_the_end": {"neighbours": {"N": {"count": 3, "shortest_Å": 2.15, "mean_Å": 2.52}, "Si": {"count": 2, "shortest_Å": 2.75, "mean_Å": 2.93}, "W": {"count": 8, "shortest_Å": 3.02, "mean_Å": 3.3}}, "volume_Å³": 14.7, "moment_μB": 0.0}, "jump_Å": 1.27, "neighbours_left_behind": 4, "other_atoms_that_moved_over_1_Å": [], "band": [[0.0, 0.0], [0.0, 0.06], [0.0, 0.05], [0.0, 0.08], [0.0, 0.03], [0.1, 0.02], [0.4, 0.11], [0.7, 0.32], [0.9, 0.42], [1.1, 0.46], [1.3, 0.48]], "band's_warnings": ["barrier_unreliable"], "other_bands'_tops_eV": ["0.48 (to no well)"], "moved_with_spin": false, "rise_in_the_cell's_pressure_from_start_to_top_GPa": -0.25, "estimated_change_at_a_relaxed_volume_eV": {"barrier": 0.01}}, "notes_on_the_results": {"doubts": ["The end lies under 0.05 eV below the top, on the band or in the single points, so the guest may fall straight back.", "At the end, the guest lies over 1 Å from its place in the hop of the host's own atom."]}}, {"hop": 4, "cell": 3, "between_sites_of": "W", "doubts": ["Some of these results are doubtful; see the notes after them."], "barrier_eV": {"r²SCAN": 1.65, "PBEsol": 1.56, "RPBE": 1.45}, "end_over_start_eV": {"r²SCAN": 1.07, "PBEsol": 0.87, "RPBE": 0.89}, "substitution_energy_eV": {"r²SCAN": -0.61, "PBEsol": -0.5, "RPBE": -0.53}, "binding_to_the_vacancy_eV": {"r²SCAN": 0.48, "PBEsol": 0.36, "RPBE": 0.36}, "activation_over_the_host's_own_atom_eV": {"r²SCAN": -0.42, "PBEsol": -0.62, "RPBE": -0.35}, "barrier_of_the_host's_own_atom_eV": {"r²SCAN": 1.58, "PBEsol": 1.82, "RPBE": 1.44}, "vacancy's_formation_energy_with_no_guest_eV": {"PBEsol": 1.72, "RPBE": 1.43}, "log10_of_the_hop's_rate_per_s": {"100 °C": {"r²SCAN": -9.3, "PBEsol": -8.2, "RPBE": -6.7, "spread": 2.6}, "400 °C": {"r²SCAN": 0.8, "PBEsol": 1.5, "RPBE": 2.3, "spread": 1.5}}, "in_r²SCAN": {"with_no_vacancy": {"distance_from_the_site_Å": 0.2, "neighbours": {"N": {"count": 2, "shortest_Å": 2.18, "mean_Å": 2.28}, "Si": {"count": 3, "shortest_Å": 2.71, "mean_Å": 2.78}, "W": {"count": 10, "shortest_Å": 2.92, "mean_Å": 3.23}}, "charge_e": 1.58, "volume_Å³": 12.6, "moment_μB": 0.0}, "at_the_start": {"neighbours": {"N": {"count": 2, "shortest_Å": 2.28, "mean_Å": 2.38}, "Si": {"count": 3, "shortest_Å": 2.67, "mean_Å": 2.8}, "W": {"count": 10, "shortest_Å": 2.9, "mean_Å": 3.42}}, "charge_e": 1.64, "volume_Å³": 13.9, "moment_μB": 0.0}, "at_the_top": {"neighbours": {"N": {"count": 1, "shortest_Å": 2.58, "mean_Å": 2.58}, "Si": {"count": 2, "shortest_Å": 2.54, "mean_Å": 2.89}, "W": {"count": 9, "shortest_Å": 2.8, "mean_Å": 3.21}}, "charge_e": 1.44, "volume_Å³": 15.0, "moment_μB": 0.0}, "moving_most_across_the_top": "the guest", "at_the_end": {"neighbours": {"N": {"count": 3, "shortest_Å": 2.28, "mean_Å": 2.7}, "Si": {"count": 3, "shortest_Å": 2.64, "mean_Å": 2.97}, "W": {"count": 10, "shortest_Å": 2.85, "mean_Å": 3.13}}, "charge_e": 1.52, "volume_Å³": 12.9, "moment_μB": 0.0}, "jump_Å": 3.05, "neighbours_left_behind": 9, "other_atoms_that_moved_over_1_Å": [], "band": [[0.0, 0.0], [0.2, 0.08], [0.6, 0.28], [1.1, 0.72], [1.6, 1.36], [1.9, 1.57], [2.4, 1.43], [2.8, 1.2], [3.1, 0.96], [3.1, 0.91], [3.0, 0.96]], "band's_warnings": ["neb_end_point"], "moved_with_spin": false, "rise_in_the_cell's_pressure_from_start_to_top_GPa": 0.59, "estimated_change_at_a_relaxed_volume_eV": {"barrier": -0.03}}, "notes_on_the_results": {"doubts": ["At the start, a host atom lies over 1 Å from its place in the hop of the host's own atom."]}}], "run_times": ["r²SCAN relaxations and elastic bands in our DFT code, for a hop into a vacancy, 4 runs (109 atoms): 31 to 70 s each on one H200.", "searches for lower electronic states, and single points in r²SCAN, PBEsol and RPBE, in our DFT code, 4 runs (109 atoms): 2,200 to 2,543 s each on 16 vCPUs (AMD EPYC).", "a search for paths on the learned potential PET-MAD-S 1.6, 4 runs (109 atoms): 47 to 772 s each on 4 vCPUs (AMD EPYC, Intel Xeon).", "r²SCAN relaxations and elastic bands in our DFT code, for a hop into a vacancy, 4 runs (109 atoms): 33 to 94 s each on one H100.", "searches for lower electronic states, and single points in r²SCAN, PBEsol and RPBE, in our DFT code, 9 runs (109 to 110 atoms): 30 to 119 s each on one H100.", "r²SCAN relaxations in our DFT code, of a guest on the host's site, 4 runs (110 atoms): 150 to 245 s each on 8 vCPUs (AMD EPYC 9755).", "r²SCAN relaxation of an element's crystal in our DFT code, 2 runs (1 to 2 atoms): 9 to 22 s each on 8 vCPUs (AMD EPYC).", "PBEsol relaxation of an element's crystal in our DFT code, 2 runs (1 to 2 atoms): 7 to 14 s each on 8 vCPUs (AMD EPYC).", "RPBE relaxation of an element's crystal in our DFT code, 2 runs (1 to 2 atoms): 8 to 13 s each on 8 vCPUs (AMD EPYC).", "searches for lower electronic states, and single points in r²SCAN, PBEsol and RPBE, in our DFT code, 3 runs (110 atoms): 29 to 40 s each on one H200."]}